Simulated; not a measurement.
{"material": "Pm-3m TaIr₃(100) on P4/nmm ZrSiS(001)", "family": "joints between two conductors", "design": {"substrate": "ZrSiS", "film": "TaIr3", "fit": 1}, "method": "One abrupt interface between two stoichiometric slabs in vacuum, at 0 K, with the film strained to the substrate. Indices are on the axes of each space group's standard setting. Each crystal was relaxed beforehand in r²SCAN+rVV10 in VASP. The learned potential PET-MAD ranked its faces and endings, and with D3 chose the arrangement, and but for magnetic metals and some other magnets set the film's thinning and inner displacements and each slab's far face, which DFT holds as they are. r²SCAN+rVV10 in our DFT code (PAW, 480 eV, dipole correction) relaxed up to 6 Å on each side of the interface, and the same atoms of each slab alone, for up to three pairs of endings. The values are those of the pair with the highest work of separation less the cost of its two cuts, which is the potential's less what the bare slabs gain in DFT.", "check_against_measurements": {"summary": "The works were compared with published values for 30 pairs. The 6 pairs of solid elements, whose values rest on estimated surface energies, were 0.27 J/m² off (root mean square), but the 24 of a metal on a carbide, nitride or boride, mostly measured as liquid drops and then raised by 28% (the median by which the solid metals' calculated surface energies exceed their liquids' measured surface tensions), were 1.3 J/m² too high on average, and their differences hardly beat predicting none (1.15 against 1.26 J/m²). The work functions of 41 faces, nearly all of elements, were 0.31 eV off, and 0.11 eV too low on average. Works between other compounds, and the distance, are unchecked. About a fifth of the library was added after this comparison: most of its magnets, ordered alloys and semimetals, every crystal of over 24 atoms, and those with Pr, Nd or a noble gas.", "properties": {"work of separation": {"bar": "missed, with an error in a change of 1.18 J/m², against a bar of 0.45 and 1.44 for predicting no change", "least_change_taken_as_resolved": "1.45 J/m²"}, "contact potential": {"bar": "missed, with an error in a change of 0.41 eV, against a bar of 0.30 and 0.82 for predicting no change", "least_change_taken_as_resolved": "0.45 eV"}}}, "warnings": ["Nothing tests how far the two crystals would react in time, or whether this interface could be grown. Other faces, endings or oxygen contents can give very different values."], "caution": "Some of these results are doubtful; see the notes after them.", "substrate": {"formula": "ZrSiS", "space_group": "P4/nmm", "lattice_lengths_A": [3.544, 3.544, 8.116], "face": "(001)", "cells_in_the_ending": 1, "outer_planes_before_relaxing": "S, Zr at 0.9 Å", "on_the_relaxed_bare_face": "each element's outermost atom lies at a depth of 0.0 Å for S, 1.0 Å for Zr and 3.1 Å for Si", "bare_work_function_eV": 4.86}, "film": {"formula": "TaIr3", "space_group": "Pm-3m", "lattice_lengths_A": [3.886, 3.886, 3.886], "face": "(100)", "cells_in_the_ending": 1, "outer_planes_before_relaxing": "TaIr, Ir₂ at 1.9 Å", "on_the_relaxed_bare_face": "each element's outermost atom lies at a depth of 0.0 Å for Ir and 0.1 Å for Ta", "note": "The lattice lengths are the unstrained crystal's, and the bare levels the strained film's.", "bare_work_function_eV": 5.09}, "fit": "4 cells of TaIr₃(100) on 5 of ZrSiS(001), with [001] along [120], in 62.8 Å² and 108 atoms; the film is strained by +2.0% and +2.0% in the plane and −1.2% along its normal", "values": {"work_of_separation_J_per_m2": 2.55, "shortest_distance_across_A": 2.34, "contact_potential_eV": 0.23}, "standard_errors": {}, "definitions": {"work_of_separation_J_per_m2": "The energy to part the interface into two relaxed slabs, with the film still strained.", "shortest_distance_across_A": "The shortest distance between an atom of the substrate and one of the film.", "contact_potential_eV": "The film's work function less the substrate's, on the bare faces that join."}, "search": ["the learned potential PET-MAD, with D3's dispersion, relaxed 32 placings of 2 pairs of endings, and has a work of separation of 2.66 J/m² for this one", "ZrSiS ends, before relaxing and in one cell of its face, in S, Zr at 0.9 Å", "TaIr₃ ends, before relaxing and in one cell of its face, in TaIr, Ir₂ at 1.9 Å"], "other_endings": ["in the same DFT with TaIr₃ ending in Ir₂, TaIr at 1.9 Å, which ranks 0.19 J/m² behind: contact potential +0.22 eV and work of separation 2.40 J/m², with a bare work function of 5.07 eV for TaIr₃ and Ir–S nearest across (its joined cell's furthest atom, of Ir, moved 0.18 Å)"], "bonding": "shortest distance across 2.34 Å (Ir–S, the film's atom first); contacts within 1.17 times their covalent radii and 0.7 Å of both atoms' shortest: Ir–S 6.4 per nm² at 2.34 Å, Ta–S 8.0 per nm² at 2.38–2.73 Å, Ta–Zr 1.6 per nm² at 3.15 Å", "structure": {"cell_A": [[3.544, 7.088, 0.0], [-7.088, 3.544, 0.0], [0.0, 0.0, 40.32]], "symbols": "S Zr Si Si Zr S S Zr Si Si Zr S S Zr Si Si Zr S S Zr Si Si Zr S S Zr Si Si Zr S S Zr Si Si Zr S S Zr Si Si Zr S S Zr Si Si Zr S S Zr Si Si Zr S S Zr Si Si Zr S Ir Ir Ta Ir Ir Ir Ta Ir Ir Ir Ta Ir Ir Ir Ta Ir Ir Ir Ta Ir Ir Ir Ta Ir Ir Ir Ta Ir Ir Ir Ta Ir Ir Ir Ta Ir Ir Ir Ta Ir Ir Ir Ta Ir Ir Ir Ta Ir", "substrate_atoms": 60, "positions_from_the_learned_potential_A": [[-1.77, 3.55, 7.27], [-3.54, 5.32, 8.22], [-3.55, 3.54, 10.39], [-1.77, 5.32, 10.39], [-1.77, 3.54, 12.55], [-3.54, 5.32, 13.43], [-1.77, 3.54, 15.41], [-3.54, 5.32, 16.3], [-3.55, 3.55, 18.46], [-1.77, 5.32, 18.46], [-1.77, 3.54, 20.54], [-3.51, 5.36, 21.6], [-1.77, 7.09, 7.27], [-3.54, 8.86, 8.22], [-3.55, 7.09, 10.39], [-1.77, 8.86, 10.39], [-1.77, 7.09, 12.55], [-3.54, 8.86, 13.43], [-1.77, 7.09, 15.41], [-3.54, 8.86, 16.3], [-3.55, 7.08, 18.46], [-1.77, 8.86, 18.46], [-1.77, 7.05, 20.64], [-3.54, 8.86, 21.27], [-5.31, 3.55, 7.27], [0.0, 1.77, 8.22], [3.54, 7.09, 10.39], [-5.32, 5.32, 10.39], [-5.32, 3.54, 12.55], [0.0, 1.77, 13.43], [-5.32, 3.54, 15.41], [0.0, 1.77, 16.3], [0.0, 0.01, 18.46], [-5.32, 5.31, 18.47], [-5.28, 3.54, 20.64], [-0.03, 1.73, 21.6], [1.77, 3.55, 7.27], [0.0, 5.32, 8.22], [-0.0, 3.54, 10.39], [1.77, 5.32, 10.39], [-5.32, 7.09, 12.55], [0.0, 5.32, 13.43], [-5.32, 7.09, 15.41], [0.0, 5.32, 16.3], [0.0, 3.54, 18.46], [1.76, 5.31, 18.46], [1.74, 3.54, 20.64], [0.04, 5.28, 21.6], [1.77, 7.09, 7.27], [-3.54, 1.77, 8.22], [-0.0, 7.09, 10.39], [-1.77, 1.77, 10.39], [1.77, 7.09, 12.55], [-3.54, 1.77, 13.43], [1.77, 7.09, 15.41], [-3.54, 1.77, 16.3], [-0.0, 7.09, 18.47], [-1.78, 1.76, 18.46], [1.77, 7.12, 20.64], [-3.59, 1.8, 21.6], [-2.66, 1.78, 33.05], [1.77, 6.21, 33.05], [0.0, 7.1, 31.31], [-0.89, 0.89, 31.26], [-2.66, 1.78, 29.31], [1.77, 6.21, 29.31], [-0.0, 7.1, 27.48], [-0.89, 0.9, 27.4], [-2.66, 1.77, 25.44], [1.75, 6.22, 25.45], [-0.0, 7.09, 23.57], [-0.92, 0.87, 23.6], [-0.88, 5.33, 33.05], [0.0, 2.66, 33.05], [-1.77, 3.55, 31.31], [0.88, 4.44, 31.26], [-0.89, 5.32, 29.31], [-0.0, 2.67, 29.31], [-1.77, 3.55, 27.47], [0.88, 4.44, 27.4], [-0.89, 5.33, 25.45], [0.01, 2.67, 25.44], [-1.77, 3.55, 23.69], [0.91, 4.41, 23.6], [-6.2, 3.56, 33.05], [-1.77, 7.98, 33.05], [-3.54, 8.87, 31.31], [-4.43, 2.67, 31.26], [-6.2, 3.55, 29.31], [-1.77, 7.98, 29.31], [-3.55, 8.87, 27.46], [-4.43, 2.67, 27.4], [-6.2, 3.57, 25.45], [-1.75, 7.97, 25.45], [-3.55, 8.87, 23.66], [-4.46, 2.7, 23.6], [-4.43, 7.1, 33.05], [-3.54, 4.44, 33.05], [-5.31, 5.33, 31.31], [-2.66, 6.21, 31.26], [-4.43, 7.1, 29.31], [-3.55, 4.44, 29.31], [-5.32, 5.33, 27.48], [-2.66, 6.21, 27.4], [-4.44, 7.07, 25.45], [-3.56, 4.43, 25.44], [-5.32, 5.32, 23.57], [-2.63, 6.24, 23.6]], "relaxed_positions_A": [[-1.77, 3.55, 7.27], [-3.54, 5.32, 8.22], [-3.55, 3.54, 10.39], [-1.77, 5.32, 10.39], [-1.77, 3.54, 12.55], [-3.54, 5.32, 13.43], [-1.77, 3.54, 15.41], [-3.54, 5.32, 16.3], [-3.56, 3.54, 18.47], [-1.78, 5.33, 18.47], [-1.77, 3.54, 20.57], [-3.48, 5.34, 21.65], [-1.77, 7.09, 7.27], [-3.54, 8.86, 8.22], [-3.55, 7.09, 10.39], [-1.77, 8.86, 10.39], [-1.77, 7.09, 12.55], [-3.54, 8.86, 13.43], [-1.77, 7.09, 15.41], [-3.54, 8.86, 16.3], [-3.55, 7.08, 18.48], [-1.77, 8.86, 18.48], [-1.79, 7.06, 20.68], [-3.54, 8.86, 21.32], [-5.31, 3.55, 7.27], [0.0, 1.77, 8.22], [3.54, 7.09, 10.39], [-5.32, 5.32, 10.39], [-5.32, 3.54, 12.55], [0.0, 1.77, 13.43], [-5.32, 3.54, 15.41], [0.0, 1.77, 16.3], [0.0, 0.01, 18.48], [-5.32, 5.32, 18.5], [-5.29, 3.53, 20.68], [-0.06, 1.75, 21.65], [1.77, 3.55, 7.27], [0.0, 5.32, 8.22], [-0.0, 3.54, 10.39], [1.77, 5.32, 10.39], [-5.32, 7.09, 12.55], [0.0, 5.32, 13.43], [-5.32, 7.09, 15.41], [0.0, 5.32, 16.3], [0.01, 3.55, 18.47], [1.76, 5.32, 18.48], [1.74, 3.56, 20.68], [0.02, 5.25, 21.65], [1.77, 7.09, 7.27], [-3.54, 1.77, 8.22], [-0.0, 7.09, 10.39], [-1.77, 1.77, 10.39], [1.77, 7.09, 12.55], [-3.54, 1.77, 13.43], [1.77, 7.09, 15.41], [-3.54, 1.77, 16.3], [-0.0, 7.09, 18.5], [-1.77, 1.76, 18.47], [1.79, 7.11, 20.68], [-3.57, 1.84, 21.65], [-2.65, 1.78, 33.09], [1.77, 6.2, 33.09], [0.0, 7.09, 31.35], [-0.89, 0.89, 31.3], [-2.66, 1.77, 29.34], [1.77, 6.2, 29.34], [-0.0, 7.09, 27.51], [-0.88, 0.89, 27.45], [-2.65, 1.78, 25.5], [1.76, 6.22, 25.51], [-0.0, 7.09, 23.66], [-0.9, 0.85, 23.64], [-0.88, 5.32, 33.09], [0.0, 2.66, 33.09], [-1.77, 3.55, 31.35], [0.89, 4.43, 31.3], [-0.89, 5.32, 29.34], [-0.0, 2.66, 29.34], [-1.77, 3.55, 27.5], [0.88, 4.44, 27.45], [-0.89, 5.31, 25.5], [-0.01, 2.67, 25.5], [-1.77, 3.55, 23.72], [0.92, 4.41, 23.64], [-6.2, 3.55, 33.09], [-1.77, 7.97, 33.09], [-3.54, 8.86, 31.35], [-4.43, 2.66, 31.3], [-6.2, 3.55, 29.34], [-1.77, 7.98, 29.34], [-3.54, 8.86, 27.5], [-4.43, 2.66, 27.45], [-6.19, 3.56, 25.51], [-1.76, 7.96, 25.51], [-3.54, 8.86, 23.71], [-4.47, 2.68, 23.64], [-4.43, 7.09, 33.09], [-3.54, 4.43, 33.09], [-5.31, 5.32, 31.35], [-2.66, 6.2, 31.3], [-4.43, 7.09, 29.34], [-3.54, 4.43, 29.34], [-5.32, 5.32, 27.51], [-2.66, 6.2, 27.45], [-4.44, 7.08, 25.51], [-3.54, 4.43, 25.5], [-5.32, 5.32, 23.66], [-2.64, 6.24, 23.64]], "largest_force_eV_per_A": 0.021}, "notes_on_the_results": {"warnings": ["ZrSiS has few states at its Fermi level, which its faces, strain or doping can therefore move, and it's calculated without spin–orbit coupling."]}, "run_times": ["structure search with the learned potential PET-MAD and D3 (108 atoms): 170 s on 16 vCPUs (AMD EPYC).", "r²SCAN+rVV10 relaxation of a slab in our DFT code, 5 runs (48 to 108 atoms): 56 to 266 s each on 16 vCPUs (Intel Xeon).", "r²SCAN+rVV10 single point of a slab in our DFT code, 2 runs (108 atoms): 420 to 491 s each on 60 vCPUs (Intel Xeon).", "r²SCAN+rVV10 single point of a slab in our DFT code, 3 runs (48 to 60 atoms): 122 to 242 s each on 16 vCPUs (Intel Xeon)."]}